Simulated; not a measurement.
{"formula": "K2MoO4", "space_group": "C2/m", "property": "Seebeck coefficient against doping and temperature", "of": {"carriers": "electrons"}, "method": {"name": "Boltzmann equation at a constant relaxation time, on HSE06's bands with spin–orbit coupling, as our own script fitted them to its levels and r²SCAN's", "program": "The DFT code and BoltzTraP2 26.3.1", "known_error": "In our only tests with gaps over 1 eV in r²SCAN, on three oxides and TiCoSb, whose gaps reach 2.2 eV, it fell short of all 14 measured coefficients, typically by a third."}, "notes": ["BoltzTraP2 interpolated the bands from 93 k-points that symmetry leaves distinct, and misses further points near the edges by about 1 meV.", "Each mass is that of one parabolic band with as many electrons and the same conductivity or Seebeck coefficient.", "While one sign of carrier conducts, the coefficient depends on how the relaxation time changes with energy, and not on its length. The second set of values has scattering in proportion to the density of states, which in doped crystals missed measurements by more, nearly always falling short, and sometimes had the wrong sign.", "Doping only moves the Fermi level in the static crystal's bands, which is crude at 10²¹ per cm³. Phonon drag and polarons are left out, and whether the crystal can be so doped or so heated isn't calculated.", "The remaining notes are on the crystal's structure and ground state.", "In a wide-gap oxide of Ti, V, Nb, Ta, Mo or W, the gap in r²SCAN is typically 0 to 15% below the measured edge of absorption, by our tests."], "caution": "Some of these results are doubtful; see the notes after them.", "structure": {"cell": {"a": 12.344, "b": 6.052, "c": 7.513, "beta": 115.57}, "sites": [["K", "4i", 0.01, 0, 0.2352], ["K", "4i", 0.3443, 0, 0.2521], ["Mo", "4i", 0.3246, 0, 0.7751], ["O", "4i", 0.1682, 0, 0.6188], ["O", "4i", 0.4122, 0, 0.6405], ["O", "8j", 0.1422, 0.2616, 0.0746]], "relaxed_in": "r²SCAN", "starting_structure": "a measured one from the Crystallography Open Database"}, "values": {"net_doping_per_cm3": [1e+18, 1e+19, 1e+20, 1e+21], "seebeck_coefficient_microvolt_per_K": {"300 K": [-652, -454, -257, -76], "600 K": [-729, -531, -333, -145], "900 K": [-782, -584, -386, -193]}, "seebeck_coefficient_with_scattering_by_density_of_states_microvolt_per_K": {"300 K": [-618, -420, -227, -39], "600 K": [-687, -489, -291, -93], "900 K": [-739, -541, -343, -146]}, "seebeck_coefficient_by_axis_microvolt_per_K": {"best conducting": {"300 K": [-653, -454, -257, -72], "600 K": [-725, -527, -329, -139], "900 K": [-779, -581, -383, -190]}, "second": {"300 K": [-652, -454, -257, -77], "600 K": [-728, -530, -332, -143], "900 K": [-777, -578, -380, -186]}, "third": {"300 K": [-619, -423, -242, -270], "600 K": [-863, -665, -470, -287], "900 K": [-899, -701, -503, -304]}}, "conductivity_over_relaxation_time_1e18_per_ohm_m_s": {"300 K": [0.0094, 0.094, 0.92, 7.4], "600 K": [0.006, 0.06, 0.59, 4.7], "900 K": [0.0036, 0.036, 0.36, 3.1]}, "conductivity_over_relaxation_time_by_axis_1e18_per_ohm_m_s": {"best conducting": {"300 K": [0.016, 0.16, 1.5, 12], "600 K": [0.01, 0.099, 0.97, 7.7], "900 K": [0.0059, 0.059, 0.58, 4.9]}, "second": {"300 K": [0.012, 0.12, 1.2, 9.5], "600 K": [0.0078, 0.078, 0.77, 6.2], "900 K": [0.0047, 0.046, 0.46, 3.9]}, "third": {"300 K": [0.00031, 0.003, 0.026, 0.21], "600 K": [0.00034, 0.0034, 0.035, 0.39], "900 K": [0.00038, 0.0038, 0.038, 0.39]}}, "fermi_level_above_the_conduction_band_bottom_eV": {"300 K": [-0.14, -0.08, -0.02, 0.08], "600 K": [-0.34, -0.22, -0.1, 0.04], "900 K": [-0.57, -0.39, -0.21, -0.02]}, "conductivity_mass_in_electron_masses": {"300 K": [3.0, 3.0, 3.1, 3.8], "600 K": [4.7, 4.7, 4.8, 5.9], "900 K": [7.7, 7.8, 7.9, 9.2]}, "seebeck_mass_in_electron_masses": {"300 K": [3.4, 3.4, 3.3, 2.6], "600 K": [3.1, 3.1, 3.1, 2.9], "900 K": [3.1, 3.1, 3.1, 3.0]}, "highest_power_factor_over_relaxation_time_1e10_W_per_m_K2_s": {"300 K": 7.3, "600 K": 11, "900 K": 11}, "doping_at_that_power_factor_per_cm3": {"300 K": 3e+20, "600 K": 6e+20, "900 K": 1e+21}, "seebeck_coefficient_at_that_power_factor_microvolt_per_K": {"300 K": -174, "600 K": -186, "900 K": -193}, "gap_of_these_bands_eV": 5.87}, "ground_state": {"method": "r²SCAN", "program": "dft", "energy_above_hull_meV_per_atom": 0, "magnetic_order": "none"}, "notes_on_the_results": {"notes": ["The bands are r²SCAN's, corrected by a fit to HSE06's own levels at 38 k-points. Near the edges the fit misses a point that is left out of it by about 3 meV, on average.", "The bands have a gap of 5.87 eV, against a gap of 4.80 eV in r²SCAN with spin–orbit coupling.", "Within 0.3 eV of their bottom, the conduction bands have minima at the zone-boundary point k = (0, 0, 0.5) (one valley), at a point near k = (0, 0.53, 0) (2 valleys, 0.14 eV higher), at Γ (one valley, 0.18 eV higher) and at the zone-boundary point k = (0, 0, 0.5) (one valley, 0.23 eV higher). Here k is in the reciprocal axes of the conventional cell. Valleys with a barrier of under 15 meV between them count as one.", "The values without an axis are for grains of all orientations side by side. In so low a symmetry the axes are the conductivity's principal ones, which are found anew at each doping and temperature. It can conduct under 5% as well along the third as it does at best, so the coefficient there is of little use.", "The highest power factor is sought among the dopings of 10¹⁷ to 10²¹ per cm³ that give the coefficient the carriers' own sign, and leave the Fermi level within 0.5 eV of the gap. At 900 K it is still rising at one of those limits."]}, "run_times": {"this_property": ["r²SCAN+SOC single point with band energies, 4 runs (14 atoms, 36 k-points): from 10 s (bands at 15 k-points) to 22 s (bands at 63 k-points) on 16 vCPUs (AMD EPYC), summing to 65 s.", "Gaussian-process model of a hybrid's correction to the bands, 3 runs: 1 to 2 s each on 4 vCPUs (AMD EPYC), summing to 4 s.", "HSE06+SOC single point with band energies, 2 runs (14 atoms, 16 k-points, light settings): 67 s (bands at 13 k-points) and 98 s (bands at 18 k-points) on 16 vCPUs (AMD EPYC).", "BoltzTraP2, band interpolation and Boltzmann transport (14 atoms, 17 bands, 93 irreducible k-points): 6 s on 4 vCPUs (AMD EPYC).", "BoltzTraP2, band interpolation and search for valleys (14 atoms, 17 bands, 93 irreducible k-points): 2 s on 4 vCPUs (AMD EPYC).", "Together these used 62 vCPU-minutes."]}}